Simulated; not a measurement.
{"formula": "OsB2", "space_group": "Pmmn", "property": "phonon spectrum", "method": {"name": "harmonic phonons by finite displacements in r²SCAN", "program": "Our DFT code for the forces and phonopy 4.13 for the interpolation, with our own scripts for the force constants and sums", "known_error": "In our tests on crystals that r²SCAN makes metals without moments, the entropy at 298 K was typically 2% from the measured one and at worst 13% too low (13 crystals), the highest optical frequency at Γ, without any longitudinal shift, typically 4% and at worst 14% (14), and the zone's boundary wasn't tested."}, "notes": ["The force constants are from frozen waves at 15 distinct wavevectors, on a superlattice that is at least 11 Å across.", "The electrons are smeared by 0.15 eV, which weakens any anomaly that comes from the Fermi surface.", "The sums over the modes are given whether or not the crystal survives to each temperature, and leave out anharmonicity, thermal expansion and the electrons' part.", "The k-points can move a metal's low modes far: in our tests a denser mesh raised one by half in one metal, and made a large imaginary one real in another.", "An instability that the Fermi surface causes between the calculated wavevectors could be missed, as could a weak one to a uniform strain.", "The Debye temperature is that of a Debye spectrum with the same mean frequency, and can lie far from the usual one, which rests on the sound waves.", "The dispersion's lines are in the reciprocal axes of the conventional cell, and run from Γ up to the wave that doubles the primitive cell. A point with * is interpolated, which is least sure for the lowest branches, and can make a real mode imaginary.", "Wavevectors q are in the reciprocal axes of the conventional cell.", "The values leave out spin–orbit coupling."], "caution": "The crystal's structure or ground state is in some doubt; see the notes after the results.", "structure": {"origin_choice": 2, "cell": {"a": 2.876, "b": 4.683, "c": 4.075}, "sites": [["Os", "2a", 0.25, 0.25, 0.1561], ["B", "4e", 0.25, 0.0557, 0.6388]], "relaxed_in": "r²SCAN", "starting_structure": "a measured one from the Crystallography Open Database"}, "values": {"has_imaginary_modes": false, "highest_frequency_cm-1": 860, "optical_frequencies_at_gamma_cm-1": [86, 148, 215, 427, 432, 482, 580, 581, 637, 658, 676, 684, 713, 738, 858], "frequencies_at_zone_boundary_cm-1": {"q = (0, 0, 1/2)": [60, 112, 133, 156, 180, 209, 419, 437, 488, 604, 607, 609, 621, 666, 672, 695, 792, 852], "q = (0, 1/2, 1/2)": [88, 88, 135, 135, 200, 200, 454, 454, 518, 518, 615, 615, 663, 663, 706, 706, 776, 776], "q = (0, 1/2, 0)": [93, 93, 115, 115, 185, 185, 452, 452, 499, 499, 632, 632, 639, 639, 730, 730, 744, 744], "q = (1/2, 1/2, 0)": [106, 106, 182, 182, 193, 193, 471, 471, 579, 579, 664, 664, 684, 684, 697, 697, 743, 743], "q = (1/2, 0, 1/2)": [130, 130, 185, 185, 206, 206, 496, 496, 531, 531, 611, 611, 681, 681, 718, 718, 788, 788], "q = (1/2, 1/2, 1/2)": [160, 160, 191, 191, 214, 214, 461, 461, 577, 577, 641, 641, 693, 693, 693, 693, 782, 782], "q = (1/2, 0, 0)": [163, 163, 174, 174, 207, 207, 495, 495, 551, 551, 630, 630, 683, 683, 717, 717, 757, 757]}, "dispersion_cm-1": {"(ζ, 0, 0)": {"ζ = 0": [0, 0, 0, 86, 148, 215, 427, 432, 482, 580, 581, 637, 658, 676, 684, 713, 738, 858], "ζ = 1/8*": [36, 57, 87, 113, 153, 212, 435, 450, 496, 573, 581, 637, 665, 675, 687, 714, 735, 839], "ζ = 1/4": [90, 107, 151, 157, 162, 206, 446, 498, 517, 563, 589, 638, 674, 678, 695, 716, 736, 799], "ζ = 3/8*": [140, 143, 168, 183, 193, 204, 467, 516, 535, 556, 611, 638, 677, 685, 708, 719, 746, 769], "ζ = 1/2": [163, 163, 174, 174, 207, 207, 495, 495, 551, 551, 630, 630, 683, 683, 717, 717, 757, 757]}, "(0, ζ, 0)": {"ζ = 0": [0, 0, 0, 86, 148, 215, 427, 432, 482, 580, 581, 637, 658, 676, 684, 713, 738, 858], "ζ = 1/8*": [31, 34, 58, 87, 155, 209, 429, 437, 480, 563, 597, 635, 655, 669, 688, 717, 740, 845], "ζ = 1/4*": [63, 64, 91, 104, 170, 196, 434, 451, 472, 545, 613, 632, 648, 659, 693, 725, 743, 812], "ζ = 3/8*": [84, 92, 95, 124, 182, 186, 442, 462, 473, 524, 627, 630, 639, 649, 705, 735, 745, 769], "ζ = 1/2": [93, 93, 115, 115, 185, 185, 452, 452, 499, 499, 632, 632, 639, 639, 730, 730, 744, 744]}, "(0, 0, ζ)": {"ζ = 0": [0, 0, 0, 86, 148, 215, 427, 432, 482, 580, 581, 637, 658, 676, 684, 713, 738, 858], "ζ = 1/8*": [28, 32, 76, 91, 153, 213, 426, 432, 483, 581, 583, 633, 651, 679, 681, 709, 746, 860], "ζ = 1/4*": [48, 66, 107, 134, 161, 211, 423, 431, 485, 591, 591, 623, 635, 673, 686, 698, 764, 860], "ζ = 3/8*": [57, 97, 125, 161, 167, 210, 420, 434, 487, 600, 611, 612, 617, 666, 682, 693, 783, 856], "ζ = 1/2": [60, 112, 133, 156, 180, 209, 419, 437, 488, 604, 607, 609, 621, 666, 672, 695, 792, 852]}}, "density_of_states": {"bin_width_cm-1": 50, "percent_of_modes": [0, 3, 12, 13, 5, 0, 0, 0, 3, 9, 5, 6, 11, 15, 9, 6, 2, 0]}, "mean_frequency_cm-1": 471, "mean_frequency_by_element_cm-1": {"Os": 164, "B": 624}, "debye_temperature_of_the_mean_frequency_K": 903, "widest_gap_cm-1": 204, "branch_groups": [{"branches": 6, "range_cm-1": [0, 215], "kinetic_energy_percent": {"Os": 98}}, {"branches": 12, "range_cm-1": [419, 860], "kinetic_energy_percent": {"B": 99}}], "zero_point_energy_meV_per_atom": 87.5, "vibrational_free_energy_meV_per_atom": {"50 K": 87, "100 K": 86, "200 K": 79, "298 K": 67, "600 K": -3, "1000 K": -147}, "vibrational_entropy_J_per_K_mol_atoms": {"50 K": 0.9, "100 K": 3.7, "200 K": 9.5, "298 K": 15.0, "600 K": 28.6, "1000 K": 40.3}, "isochoric_heat_capacity_J_per_K_mol_atoms": {"50 K": 2.3, "100 K": 5.9, "200 K": 11.5, "298 K": 16.1, "600 K": 22.0, "1000 K": 23.8}, "isochoric_specific_heat_at_298_K_J_per_g_K": 0.228, "mean_on_site_force_constant_N_per_m": {"Os": 370, "B": 257}, "rms_displacement_along_one_axis_at_298_K_Å": {"Os": 0.047, "B": 0.06}, "rms_displacement_along_one_axis_at_0_K_Å": {"Os": 0.025, "B": 0.052}, "rms_displacement_by_axis_at_298_K_Å": {"Os": {"a": 0.052, "b": 0.049, "c": 0.04}, "B": {"a": 0.063, "b": 0.059, "c": 0.059}}}, "measured": ["Measured: Debye temperature 550 K (orthorhombic, ceramic, calorimetric, heat capacity).", "Measured: Debye temperature 539 K (orthorhombic OsB2 type, calorimetric, heat capacity)."], "ground_state": {"method": "r²SCAN", "program": "our DFT code", "energy_above_hull_meV_per_atom": 0, "magnetic_order": "none"}, "notes_on_the_results": {"notes": ["The zone's boundary is listed only where a wave doubles the cell. The softest mode there has 96% of its kinetic energy on Os, and moves the atoms mostly along a. Os moves furthest.", "The remaining notes are on the crystal's structure and ground state.", "Only estimates put some other structures of this formula higher, so one may still be lower. They rest partly on a stored DFT result in VASP's r²SCAN, shifted by a fit to the scale of our DFT code's r²SCAN, and partly on a structure that a learned potential relaxed, and DFT didn't."]}, "run_times": {"this_property": ["Our DFT code, r²SCAN single point (6 atoms, 1,728 k-points): 24 s on 4 vCPUs (Intel Xeon).", "Our DFT code, r²SCAN single point, 59 runs: from 9 s (6 atoms, 1,728 k-points) to 2.1 min (24 atoms, 432 k-points) on 16 vCPUs (Intel Xeon), summing to 49 min.", "phonopy, phonon spectrum and thermal properties from given force constants (6 atoms): 2 s on 4 vCPUs (AMD EPYC).", "phonopy, phonon density of states from given force constants (6 atoms): 2 s on 4 vCPUs (AMD EPYC).", "phonopy, phonon dispersion from given force constants (6 atoms): 2 s on 4 vCPUs (AMD EPYC).", "Together these used 13 vCPU-hours."]}}